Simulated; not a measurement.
{"title": "Electromigration barriers: the Ni vacancy on Ni2Si(001)", "crystal": {"formula": "Ni2Si", "structure": "δ phase", "space group": "Pnma (62)", "r²SCAN conventional cell's edges in Å, and its angles": [4.932, 3.698, 7.009, 90.0, 90.0, 90.0]}, "face": "An ideal cut, bare and relaxed, with no search for a reconstruction or segregation. It has Ni and Si outermost. Of this plane's 6 ideal cuts it's the lowest in r²SCAN, at the exact composition. Those cuts are all between whole layers. A face with only part of its top layer wasn't among them, and can be lower.", "method": "Plane-wave PAW DFT, in a periodic slab of 96 atoms, 8.5 Å thick, with its lowest layers held, about 15 Å of vacuum and a dipole correction, at the perfect crystal's lattice at 0 K, with no spin–orbit coupling or zero-point energy. The learned potential PET-MAD proposed the starting structures, and gives none of the values. Structures and vibrations are r²SCAN's, without spin, with 0.25 eV of Gaussian smearing and k-points about 0.21 Å⁻¹ apart. Energies are single points on an interpolated mesh that is twice as fine, extrapolated from 0.15 eV of smearing to none, each with a search for lower electronic and magnetic states at 0.32 Å⁻¹. PBEsol and RPBE take those structures, scaled to their own volumes of the crystal. The smooth cutoff's middle is 480 eV in r²SCAN and 360 eV in the others. The vibrations of the saddle of hop 1 were run separately, in 12 minutes on an H100, and aren't among its listed runs.", "lab_check": "This method missed its lab check. The main method differed from 11 measured barriers of a metal's own adatom, on faces of Al, Cu, Ir, Rh and W, by 22% on average (9 too high), and gave no value for 1 more. Our limit for passing is 20%. Vacancies, formation energies and compounds' faces are unchecked.", "our_tests": "In r²SCAN, on pure metals, larger slabs moved 47 defects' easiest barriers on average by 5% of their mean size (0.29 eV at most, and 8 by over 10%), their formation energies by 10% (0.22 eV, and 22), and 39 activation energies by 4% (0.28 eV, and 7). Denser k-points moved barriers and activation energies by under 1% on average, and δD's prefactor by up to twofold. Compounds' faces weren't tested so. A search can miss a lower form or route. ", "about": "As this defect travels it carries 1 Ni atom the other way. A migration barrier is the highest saddle of the lowest route found on which the defect advances without end, over the lowest form that has the same atoms, which needn't lie on that route. How much it carries depends on its number too, so the activation energy adds its formation energy, with atoms taken from or given to the bulk. That is an effective energy at 300 °C, with the chemical potentials that the bulk's single defects set at the exact composition. δD is its number per area in equilibrium, with its vibrations' entropy, times its diffusion coefficient and an atom's volume, on a terrace with no steps or thermal expansion. Neither δD nor the activation energy is given where it forms for under 0.15 eV in this slab, since a face with so cheap a defect wouldn't stay as it was cut. Rates are from classical harmonic transition-state theory, with the forms in equilibrium with each other, and are poor for barriers under about 0.15 eV. All methods use r²SCAN's vibrations of all the free atoms, in which any mode under 0.8 THz counts as that, but for a saddle's unstable one. Diffusion is that of a walk on the listed hops. A hop with no prefactor of its own takes that of r²SCAN's limiting one, and a form with no vibrations of its own takes the entropy of r²SCAN's lowest. The walk's count of parallel paths can be threefold off. The temperatures stand for a working chip, an accelerated test and the hottest step in making its wiring, at zero pressure. The current's force isn't calculated here. Lengths are in Å, volumes in Å³, charges in e and moments in μB. Bader charges are rough, and are left out where the program found their basins unstable.", "search": {"about": "The potential tried hops of near atoms of either element into an empty site, and of two in a chain where one alone fell back. The defect had to stay within about 5 Å across, with at most three further misplaced atoms or empty sites, and no deeper than 1.6 Å. It sought no saddle over 7 eV. r²SCAN screened the likely hops by single points, and refined the lowest routes by climbing-image elastic bands.", "on the potential": {"forms": 106, "elastic bands": 706}, "in r²SCAN": {"single points": 47, "relaxations": 12, "elastic bands": 14}}, "supercell": [[11.0927, 0.0, 0.0], [0.0, 9.8632, 0.0], [0.0, 0.0, 24.0]], "top layers of the clean face, in r²SCAN": {"Si": {"mean Bader charge": 0.47}, "Ni": {"mean Bader charge": -0.33}}, "forms, with energies over each method's lowest": [{"form": 1, "energy, eV": {"r²SCAN": 0.0, "PBEsol": 0.0, "RPBE": 0.0}, "in r²SCAN": {"parts": [{"part": "Ni vacancy", "site's depth under the top": 0.3, "neighbours": {"Si": "2 at 2.20, 1 at 2.48, 1 at 2.82", "Ni": "1 at 2.37, 1 at 2.52, 2 at 2.61"}, "neighbours in the perfect cell": {"Si": "2 at 2.25, 1 at 2.46, 1 at 2.52", "Ni": "1 at 2.52, 3 at 2.59"}, "neighbours' mean Bader charges": {"Si": 0.5, "Ni": -0.38}}], "structure": {"elements, in order": "Si18Ni24Si18Ni35", "positions": [[2.7732, 3.8968, 6.5], [0.9244, 1.0348, 8.1031], [0.9244, 3.5006, 10.0044], [2.7732, 8.8284, 6.5], [0.9244, 5.9664, 8.1031], [0.9244, 8.4322, 10.0044], [6.4708, 3.8968, 6.5], [4.622, 1.0348, 8.1031], [4.622, 3.5006, 10.0044], [6.4708, 8.8284, 6.5], [4.622, 5.9664, 8.1031], [4.622, 8.4322, 10.0044], [10.1683, 3.8968, 6.5], [8.3195, 1.0348, 8.1031], [8.3195, 3.5006, 10.0044], [10.1683, 8.8284, 6.5], [8.3195, 5.9664, 8.1031], [8.3195, 8.4322, 10.0044], [2.7732, 1.6238, 6.8815], [0.9244, 3.3078, 7.7216], [2.7732, 4.7223, 8.7452], [2.7732, 2.2565, 9.3623], [2.7732, 6.5554, 6.8815], [0.9244, 8.2394, 7.7216], [2.7732, 9.6539, 8.7452], [2.7732, 7.1881, 9.3623], [6.4708, 1.6238, 6.8815], [4.622, 3.3078, 7.7216], [6.4708, 4.7223, 8.7452], [6.4708, 2.2565, 9.3623], [6.4708, 6.5554, 6.8815], [4.622, 8.2394, 7.7216], [6.4708, 9.6539, 8.7452], [6.4708, 7.1881, 9.3623], [10.1683, 1.6238, 6.8815], [8.3195, 3.3078, 7.7216], [10.1683, 4.7223, 8.7452], [10.1683, 2.2565, 9.3623], [10.1683, 6.5554, 6.8815], [8.3195, 8.2394, 7.7216], [10.1683, 9.6539, 8.7452], [10.1683, 7.1881, 9.3623], [2.7586, 1.4761, 11.6236], [2.7222, 3.9597, 13.5653], [0.9236, 0.9087, 14.9701], [2.7672, 6.379, 11.6401], [2.7944, 8.9622, 13.5511], [0.9248, 6.1774, 15.0217], [6.4708, 1.4543, 11.6115], [6.4706, 4.0453, 13.6002], [4.6238, 0.9441, 15.0115], [6.4708, 6.3735, 11.6134], [6.471, 8.9297, 13.5557], [4.6469, 5.8509, 15.0214], [10.1828, 1.4763, 11.6233], [10.2194, 3.9613, 13.5657], [8.3182, 0.9449, 15.0113], [10.1744, 6.3789, 11.6402], [10.1472, 8.9619, 13.5509], [8.2949, 5.8512, 15.0213], [0.9244, 0.8773, 10.373], [2.76, 4.0871, 11.2392], [0.9243, 2.7649, 12.3944], [0.9244, 0.2786, 12.788], [2.7778, 1.6986, 13.9203], [0.9243, 5.7867, 10.4056], [2.7726, 9.0373, 11.2351], [0.9243, 7.6441, 12.2707], [0.9252, 5.2064, 12.9619], [2.8088, 6.6882, 13.9405], [0.9243, 8.4116, 14.6673], [4.6151, 0.8649, 10.3795], [6.4707, 4.0903, 11.2524], [4.6211, 2.7026, 12.2491], [4.6494, 0.2548, 12.8189], [6.4709, 1.7575, 13.913], [4.589, 3.3762, 14.6716], [4.6147, 5.7886, 10.3824], [6.4708, 9.0285, 11.2344], [4.6245, 7.6336, 12.2449], [4.6007, 5.1775, 12.827], [6.4708, 6.645, 13.9076], [4.6409, 8.3131, 14.6854], [8.3263, 0.8649, 10.3795], [10.1814, 4.087, 11.2393], [8.3203, 2.7029, 12.2494], [8.2923, 0.2549, 12.819], [10.1634, 1.6999, 13.9196], [8.3525, 3.3768, 14.6718], [8.327, 5.7886, 10.3823], [10.169, 9.0375, 11.2351], [8.3173, 7.6338, 12.2449], [8.3404, 5.1777, 12.8267], [10.1333, 6.6874, 13.9406], [8.3011, 8.313, 14.6856]]}}}, {"form": 2, "energy, eV": {"r²SCAN": 0.43, "PBEsol": 0.4, "RPBE": 0.27}, "in r²SCAN": {"parts": [{"part": "Ni vacancy", "site's depth under the top": 1.1}], "other atoms far off any site, with that distance": [["Si", 1.03], ["Si", 1.02]]}}, {"form": 3, "energy, eV": {"r²SCAN": 0.54, "PBEsol": 0.62, "RPBE": 0.4}, "in r²SCAN": {"parts": [{"part": "Si vacancy", "site's depth under the top": 0.0}, {"part": "Ni vacancy", "site's depth under the top": 0.3}, {"part": "Si on Ni's site", "site's depth under the top": 0.3}, {"part": "Ni adatom", "height over the top": 0.36, "straight beneath": "Ni, 6.6 down", "neighbours": {"Si": "2 at 2.18, 1 at 2.31, 1 at 2.39", "Ni": "1 at 2.61"}}], "the parts' distances from each other, from an antisite's lattice site": [4.44, 2.46, 4.03, 3.7, 2.56, 2.13]}}, {"form": 4, "energy, eV": {"r²SCAN": 0.64, "PBEsol": 0.76, "RPBE": 0.5}, "in r²SCAN": {"parts": [{"part": "Ni vacancy", "site's depth under the top": 0.3}, {"part": "Ni vacancy", "site's depth under the top": 0.3}, {"part": "Ni adatom", "height over the top": 0.23, "straight beneath": "Ni, 6.5 down", "neighbours": {"Si": "1 at 2.16, 2 at 2.22", "Ni": "1 at 2.43"}}], "the parts' distances from each other": [3.7, 2.48, 2.48]}}, {"form": 5, "energy, eV": {"r²SCAN": 0.68, "PBEsol": 0.76, "RPBE": 0.49}, "in r²SCAN": {"parts": [{"part": "Ni vacancy", "site's depth under the top": 1.1}, {"part": "Ni vacancy", "site's depth under the top": 0.3}, {"part": "Ni adatom", "height over the top": 0.03, "straight beneath": "Ni, 6.3 down", "neighbours": {"Si": "1 at 2.14, 2 at 2.16", "Ni": "1 at 2.57"}}], "the parts' distances from each other": [3.85, 2.01, 2.5], "other atoms far off any site, with that distance": [["Si", 0.84], ["Si", 0.72]]}}, {"form": 6, "energy, eV": {"r²SCAN": 0.84, "PBEsol": 0.9, "RPBE": 0.65}, "in r²SCAN": {"parts": [{"part": "Ni vacancy", "site's depth under the top": 0.3}], "other atoms far off any site, with that distance": [["Ni", 1.6], ["Si", 0.82], ["Ni", 0.65]]}}, {"form": 7, "energy, eV": {"r²SCAN": 0.94, "PBEsol": 1.03, "RPBE": 0.72}, "in r²SCAN": {"parts": [{"part": "Ni vacancy", "site's depth under the top": 0.3}, {"part": "Ni vacancy", "site's depth under the top": 0.3}, {"part": "Ni adatom", "height over the top": 0.1, "straight beneath": "Ni, 6.4 down", "neighbours": {"Si": "1 at 2.17, 2 at 2.20", "Ni": "1 at 2.49, 1 at 2.69, 1 at 2.71"}}], "the parts' distances from each other": [3.7, 2.49, 2.43], "other atoms far off any site, with that distance": [["Si", 0.98], ["Ni", 0.92], ["Si", 0.9]]}}, {"form": 8, "energy, eV": {"r²SCAN": 0.97, "PBEsol": 0.94, "RPBE": 0.74}, "in r²SCAN": {"parts": [{"part": "Ni vacancy", "site's depth under the top": 1.1}, {"part": "Ni vacancy", "site's depth under the top": 0.3}, {"part": "Ni adatom", "height over the top": 0.43, "straight beneath": "Ni, 4.3 down", "neighbours": {"Si": "1 at 2.15, 1 at 2.22, 1 at 2.49, 1 at 2.53", "Ni": "1 at 2.52, 1 at 2.68"}}], "the parts' distances from each other": [2.59, 3.06, 1.95], "other atoms far off any site, with that distance": [["Si", 1.22], ["Si", 1.12]]}}], "hops, with energies likewise": [{"hop": 1, "from form": 1, "to form": 3, "moves": ["Ni goes 2.11 Å, from Ni's site to off the sites", "Si goes 2.03 Å, from Si's site to Ni's site"], "saddle, eV": {"r²SCAN": 0.74, "PBEsol": 0.8, "RPBE": 0.59}, "r²SCAN Vineyard prefactor from form 1, THz": 5.0}, {"hop": 2, "from form": 3, "to form": 4, "moves": ["Si goes 2.05 Å, from Ni's site to Si's site"], "saddle, eV": {"r²SCAN": 0.81, "PBEsol": 0.91, "RPBE": 0.64}, "r²SCAN Vineyard prefactor from form 1, THz": 1.3}, {"hop": 3, "from form": 2, "to form": 1, "moves": ["Ni goes 2.88 Å, from Ni's site to Ni's site", "Si goes 1.02 Å, from off the sites to Si's site", "Si goes 1.02 Å, from off the sites to Si's site"], "saddle, eV": {"r²SCAN": 0.86, "PBEsol": 0.86, "RPBE": 0.68}, "r²SCAN Vineyard prefactor from form 1, THz": 8.0}, {"hop": 4, "from form": 1, "to form": 6, "moves": ["Ni goes 1.62 Å, from Ni's site to off the sites"], "saddle, eV": {"r²SCAN": 0.88, "PBEsol": 0.92, "RPBE": 0.7}}, {"hop": 5, "from form": 7, "to form": 4, "moves": ["Si goes 0.92 Å, from off the sites to Si's site", "Si goes 0.91 Å, from off the sites to Si's site", "Ni goes 0.89 Å, from off the sites to Ni's site"], "saddle, eV": {"r²SCAN": 0.94, "PBEsol": 1.02, "RPBE": 0.72}}, {"hop": 6, "from form": 6, "to form": 8, "moves": ["Ni goes 1.78 Å", "Si goes 1.3 Å, from Si's site to off the sites"], "saddle, eV": {"r²SCAN": 1.01, "PBEsol": 0.98, "RPBE": 0.79}}, {"hop": 7, "from form": 5, "to form": 1, "moves": ["Ni goes 2.03 Å, from off the sites to Ni's site", "Si goes 0.74 Å"], "saddle, eV": {"r²SCAN": 1.07, "PBEsol": 1.13, "RPBE": 0.89}}, {"hop": 8, "from form": 2, "to form": 8, "moves": ["Ni goes 1.85 Å, from Ni's site to off the sites"], "saddle, eV": {"r²SCAN": 1.11, "PBEsol": 1.07, "RPBE": 0.83}}, {"hop": 9, "from form": 2, "to form": 5, "moves": ["Ni goes 2.61 Å, from Ni's site to off the sites"], "saddle, eV": {"r²SCAN": 1.76, "PBEsol": 1.72, "RPBE": 1.48}, "r²SCAN Vineyard prefactor from form 1, THz": 850.0}], "directions": {"along [010]": {"the hops in one period of r²SCAN's route, each in some orientation and sense": [2, 2, 1, 1], "limiting hop": {"r²SCAN": 2, "PBEsol": 3, "RPBE": 2}, "migration barrier, eV": {"r²SCAN": 0.81, "PBEsol": 0.86, "RPBE": 0.64, "spread": "0.22 eV, or 29% of their mean size"}, "activation energy, with its formation, eV": {"r²SCAN": 1.26, "PBEsol": 1.32, "RPBE": 1.07, "spread": "0.25 eV, or 21% of their mean size"}, "rates": {"r²SCAN unstable mode, i THz": 0.8, "r²SCAN Vineyard prefactor from form 1, in the fixed cell, THz": 1.3, "prefactor in a method with another limiting hop or lowest form, from r²SCAN's vibrations of those, as used, THz": {"PBEsol": 8.0}, "log10 of the passages over one such saddle each way, per second, over the number of defects in the lowest form": {"100 °C": {"r²SCAN": 1.2, "PBEsol": 1.2, "RPBE": 3.4, "spread": 2.2}, "300 °C": {"r²SCAN": 5.0, "PBEsol": 5.3, "RPBE": 6.5, "spread": 1.5}, "400 °C": {"r²SCAN": 6.1, "PBEsol": 6.4, "RPBE": 7.3, "spread": 1.2}}}, "log10 of the defect's own diffusion coefficient at 300 °C, in cm²/s": {"r²SCAN": -9.7, "PBEsol": -9.8, "RPBE": -8.2}, "log10 of δD, in cm³/s": {"100 °C": {"r²SCAN": -28.3, "PBEsol": -28.5, "RPBE": -25.5, "spread": 3.0}, "300 °C": {"r²SCAN": -22.2, "PBEsol": -22.3, "RPBE": -20.3, "spread": 2.0}, "400 °C": {"r²SCAN": -20.5, "PBEsol": -20.6, "RPBE": -18.9, "spread": 1.7}}, "limiting saddle, in r²SCAN": {"moving atoms": [{"element": "Si", "off the straight line": 0.16, "neighbours": {"Ni": "2 at 2.17, 1 at 2.37, 1 at 2.53"}, "Bader charge": 0.49}], "structure": {"elements, in order": "Si18Ni24Si18Ni35", "positions": [[2.7732, 3.8968, 6.5], [0.9244, 1.0348, 8.1031], [0.9244, 3.5006, 10.0044], [2.7732, 8.8284, 6.5], [0.9244, 5.9664, 8.1031], [0.9244, 8.4322, 10.0044], [6.4708, 3.8968, 6.5], [4.622, 1.0348, 8.1031], [4.622, 3.5006, 10.0044], [6.4708, 8.8284, 6.5], [4.622, 5.9664, 8.1031], [4.622, 8.4322, 10.0044], [10.1683, 3.8968, 6.5], [8.3195, 1.0348, 8.1031], [8.3195, 3.5006, 10.0044], [10.1683, 8.8284, 6.5], [8.3195, 5.9664, 8.1031], [8.3195, 8.4322, 10.0044], [2.7732, 1.6238, 6.8815], [0.9244, 3.3078, 7.7216], [2.7732, 4.7223, 8.7452], [2.7732, 2.2565, 9.3623], [2.7732, 6.5554, 6.8815], [0.9244, 8.2394, 7.7216], [2.7732, 9.6539, 8.7452], [2.7732, 7.1881, 9.3623], [6.4708, 1.6238, 6.8815], [4.622, 3.3078, 7.7216], [6.4708, 4.7223, 8.7452], [6.4708, 2.2565, 9.3623], [6.4708, 6.5554, 6.8815], [4.622, 8.2394, 7.7216], [6.4708, 9.6539, 8.7452], [6.4708, 7.1881, 9.3623], [10.1683, 1.6238, 6.8815], [8.3195, 3.3078, 7.7216], [10.1683, 4.7223, 8.7452], [10.1683, 2.2565, 9.3623], [10.1683, 6.5554, 6.8815], [8.3195, 8.2394, 7.7216], [10.1683, 9.6539, 8.7452], [10.1683, 7.1881, 9.3623], [2.766, 1.4739, 11.6634], [2.7686, 3.6889, 13.4205], [0.6618, 0.7796, 15.04], [2.7774, 6.3944, 11.6315], [2.7939, 9.0497, 13.549], [1.0079, 6.1458, 15.114], [6.475, 1.4549, 11.6171], [6.4486, 4.067, 13.5677], [4.5765, 1.8953, 14.7184], [6.4626, 6.3725, 11.6469], [6.4841, 8.914, 13.5382], [4.5868, 6.1276, 15.1008], [10.1668, 1.4542, 11.5912], [10.2441, 4.0537, 13.5808], [8.3845, 0.9259, 15.0288], [10.181, 6.3779, 11.6519], [10.1282, 8.8998, 13.5524], [8.3322, 5.825, 15.023], [0.9387, 0.8814, 10.3776], [2.7732, 4.0996, 11.2089], [0.8999, 2.7553, 12.3326], [0.8345, 0.2615, 12.7827], [2.5604, 1.5405, 13.9986], [0.923, 5.7856, 10.4112], [2.7728, 9.052, 11.2329], [0.9128, 7.6479, 12.2507], [1.0292, 5.1984, 12.9837], [2.7786, 6.8585, 13.8813], [0.9051, 8.3756, 14.6639], [4.6098, 0.8747, 10.4119], [6.4693, 4.0998, 11.2316], [4.649, 2.7454, 12.3409], [4.6772, 0.3372, 12.9412], [6.5873, 1.8139, 13.8973], [2.8084, 4.8201, 15.2553], [4.6252, 5.7844, 10.4097], [6.4734, 9.0405, 11.2282], [4.6411, 7.6638, 12.2381], [4.5361, 5.1853, 12.9723], [6.4714, 6.5946, 13.9627], [4.6622, 8.3038, 14.6487], [8.3167, 0.86, 10.3736], [10.1787, 4.0987, 11.2389], [8.3272, 2.7181, 12.2308], [8.3134, 0.251, 12.8196], [10.126, 1.7829, 13.8639], [8.3591, 3.4359, 14.658], [8.3231, 5.7971, 10.3827], [10.1587, 9.0208, 11.2305], [8.3135, 7.6293, 12.2614], [8.3431, 5.1922, 12.805], [10.2004, 6.6108, 13.9779], [8.3033, 8.2778, 14.6985]]}}}, "across [010]": {"the hops in one period of r²SCAN's route, each in some orientation and sense": [9, 7, 3], "limiting hop": {"r²SCAN": 9, "PBEsol": 9, "RPBE": 9}, "migration barrier, eV": {"r²SCAN": 1.76, "PBEsol": 1.72, "RPBE": 1.48, "spread": "0.28 eV, or 17% of their mean size"}, "activation energy, with its formation, eV": {"r²SCAN": 2.22, "PBEsol": 2.17, "RPBE": 1.9, "spread": "0.31 eV, or 15% of their mean size"}, "rates": {"r²SCAN unstable mode, i THz": 3.5, "r²SCAN Vineyard prefactor from form 1, in the fixed cell, THz": 850.0, "log10 of the passages over one such saddle each way, per second, over the number of defects in the lowest form": {"100 °C": {"r²SCAN": -8.8, "PBEsol": -8.2, "RPBE": -5.1, "spread": 3.7}, "300 °C": {"r²SCAN": -0.6, "PBEsol": -0.2, "RPBE": 1.9, "spread": 2.5}, "400 °C": {"r²SCAN": 1.7, "PBEsol": 2.1, "RPBE": 3.8, "spread": 2.1}}}, "log10 of the defect's own diffusion coefficient at 300 °C, in cm²/s": {"r²SCAN": -14.9, "PBEsol": -14.5, "RPBE": -12.4}, "log10 of δD, in cm³/s": {"100 °C": {"r²SCAN": -37.8, "PBEsol": -37.2, "RPBE": -33.6, "spread": 4.2}, "300 °C": {"r²SCAN": -27.4, "PBEsol": -26.9, "RPBE": -24.6, "spread": 2.8}, "400 °C": {"r²SCAN": -24.5, "PBEsol": -24.1, "RPBE": -22.1, "spread": 2.4}}, "limiting saddle, in r²SCAN": {"moving atoms": [{"element": "Ni", "off the straight line": 0.41, "neighbours": {"Si": "1 at 2.13, 1 at 2.21", "Ni": "1 at 2.47"}, "Bader charge": -0.28}], "structure": {"elements, in order": "Si18Ni24Si18Ni35", "positions": [[2.7732, 3.8968, 6.5], [0.9244, 1.0348, 8.1031], [0.9244, 3.5006, 10.0044], [2.7732, 8.8284, 6.5], [0.9244, 5.9664, 8.1031], [0.9244, 8.4322, 10.0044], [6.4708, 3.8968, 6.5], [4.622, 1.0348, 8.1031], [4.622, 3.5006, 10.0044], [6.4708, 8.8284, 6.5], [4.622, 5.9664, 8.1031], [4.622, 8.4322, 10.0044], [10.1683, 3.8968, 6.5], [8.3195, 1.0348, 8.1031], [8.3195, 3.5006, 10.0044], [10.1683, 8.8284, 6.5], [8.3195, 5.9664, 8.1031], [8.3195, 8.4322, 10.0044], [2.7732, 1.6238, 6.8815], [0.9244, 3.3078, 7.7216], [2.7732, 4.7223, 8.7452], [2.7732, 2.2565, 9.3623], [2.7732, 6.5554, 6.8815], [0.9244, 8.2394, 7.7216], [2.7732, 9.6539, 8.7452], [2.7732, 7.1881, 9.3623], [6.4708, 1.6238, 6.8815], [4.622, 3.3078, 7.7216], [6.4708, 4.7223, 8.7452], [6.4708, 2.2565, 9.3623], [6.4708, 6.5554, 6.8815], [4.622, 8.2394, 7.7216], [6.4708, 9.6539, 8.7452], [6.4708, 7.1881, 9.3623], [10.1683, 1.6238, 6.8815], [8.3195, 3.3078, 7.7216], [10.1683, 4.7223, 8.7452], [10.1683, 2.2565, 9.3623], [10.1683, 6.5554, 6.8815], [8.3195, 8.2394, 7.7216], [10.1683, 9.6539, 8.7452], [10.1683, 7.1881, 9.3623], [2.7658, 1.4932, 11.6602], [2.7239, 3.9419, 13.5267], [1.4718, 1.6357, 14.6315], [2.7539, 6.3546, 11.6582], [2.8342, 8.7922, 13.3581], [0.877, 6.0896, 14.9949], [6.4765, 1.4434, 11.6602], [6.4356, 3.8853, 13.5453], [4.117, 1.04, 14.8082], [6.4651, 6.3613, 11.6141], [6.4925, 8.9603, 13.5617], [4.6504, 5.9047, 15.0378], [10.1816, 1.4506, 11.6627], [10.1025, 4.0017, 13.5168], [8.3311, 1.0009, 14.9947], [10.1745, 6.4085, 11.6163], [10.2918, 8.9479, 13.6427], [8.2886, 5.8991, 15.0073], [0.9174, 0.8811, 10.3951], [2.7677, 4.0647, 11.2406], [0.942, 2.7376, 12.3392], [0.9357, 0.2969, 12.8398], [0.8484, 3.7392, 14.758], [0.9314, 5.8, 10.3812], [2.7629, 9.0807, 11.1793], [0.9352, 7.6982, 12.3426], [0.8821, 5.2556, 12.8339], [2.7825, 6.6228, 13.9632], [1.6697, 9.3382, 15.0507], [4.6255, 0.8852, 10.3818], [6.4644, 4.0796, 11.2349], [4.6043, 2.6831, 12.2821], [4.6434, 0.2226, 12.7721], [6.3447, 1.6237, 14.0104], [4.5373, 3.4031, 14.7002], [4.6029, 5.7837, 10.3871], [6.4834, 9.0231, 11.2329], [4.6192, 7.6162, 12.2103], [4.6346, 5.1648, 12.8583], [6.4587, 6.7039, 13.9178], [4.5913, 8.3381, 14.6569], [8.3272, 0.8634, 10.3938], [10.1715, 4.1051, 11.2274], [8.3226, 2.6925, 12.2448], [8.3755, 0.2543, 12.8495], [10.2618, 1.7457, 13.9956], [8.2856, 3.355, 14.6826], [8.324, 5.794, 10.3823], [10.1691, 9.0048, 11.2607], [8.2976, 7.6254, 12.2588], [8.2419, 5.1696, 12.8337], [10.1138, 6.6878, 13.8982], [8.3653, 8.3461, 14.6743]]}}}}, "for reference, copper's vacancy on (111), calculated alike": {"migration barrier, eV": {"r²SCAN": 0.74, "PBEsol": 0.75, "RPBE": 0.63}, "activation energy, with its formation, eV": {"r²SCAN": 1.61, "PBEsol": 1.68, "RPBE": 1.35}}, "doubts": ["In r²SCAN the Si vacancy on (001) forms for under 0.15 eV, so in equilibrium this face wouldn't stay as it was cut.", "Some of these results are doubtful; see the notes after them."], "notes_on_the_results": {"doubts": ["The potential's search left paths untried or unsettled that might be lower across [010].", "On the potential it also had a lower form that was too wide, deep or tangled to be followed.", "In r²SCAN the Ni adatom on (001) forms for under 0.15 eV, so in equilibrium this face wouldn't stay as it was cut."]}, "run_times": ["r²SCAN relaxation of the crystal, and its stresses in each functional, in the DFT code (12 atoms): 153 s on 16 vCPUs (AMD EPYC).", "r²SCAN relaxation of the clean face in the DFT code (16 atoms): 43 s on 16 vCPUs (Intel Xeon).", "r²SCAN relaxation (96 atoms): 122 s on 16 vCPUs (Intel Xeon Platinum 8488C).", "r²SCAN single point, with a search for lower electronic states, in the DFT code, 9 runs (95 to 96 atoms): 27 to 41 s each on one H100.", "PBEsol single point, with a search for lower electronic states, in the DFT code, 9 runs (95 to 96 atoms): 157 to 430 s each on 16 vCPUs (AMD EPYC 9755, AMD EPYC 9R45, Intel Xeon 6975P-C, Intel Xeon Platinum 8488C).", "RPBE single point, with a search for lower electronic states, in the DFT code, 10 runs (95 to 96 atoms): 249 to 681 s each on 16 vCPUs (AMD EPYC 9755, Intel Xeon 6975P-C).", "r²SCAN vibrations in the DFT code (96 atoms): 1,898 s on 16 vCPUs (AMD EPYC).", "search for forms and paths on a learned potential (95 atoms): 3,503 s on 16 vCPUs (AMD EPYC).", "r²SCAN single points on proposed structures in the DFT code, 9 runs (95 atoms): 10 to 26 s each on one H100.", "r²SCAN relaxation, 12 runs (95 atoms): 10 to 16 s each on one H100.", "r²SCAN climbing-image elastic band in the DFT code, 14 runs (95 atoms): 33 to 71 s each on one H100.", "r²SCAN single point, with a search for lower electronic states, in the DFT code, 9 runs (95 atoms): 610 to 1,131 s each on 16 vCPUs (AMD EPYC 9755, Intel Xeon 6975P-C).", "PBEsol single point, with a search for lower electronic states, in the DFT code, 9 runs (95 atoms): 15 to 23 s each on one H100.", "RPBE single point, with a search for lower electronic states, in the DFT code, 8 runs (95 atoms): 15 to 25 s each on one H100.", "r²SCAN vibrations, for some of the atoms, in the DFT code, 11 runs (95 atoms): 3,350 to 14,008 s each on 16 vCPUs (AMD EPYC, Intel Xeon).", "search for forms and paths on a learned potential (95 atoms): 2,945 s on 32 vCPUs (Intel Xeon).", "r²SCAN vibrations, for some of the atoms, in the DFT code, 4 runs (95 atoms): 172 to 196 s each on one H100."]}